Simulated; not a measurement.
{"formula": "K4CdAs2", "space_group": "R-3m", "property": "large polarons", "method": {"name": "r²SCAN+rVV10, by Fröhlich's model and Feynman's solution of it, from the band masses, the Born charges and the vibrations at Γ, with the response to a field in r²SCAN", "program": "dft", "known_error": "In our tests on six simple semiconductors and halides, the electrons' coupling lay within 20% of the value that follows from measurements in five (listed by Devreese, arXiv:cond-mat/0004497) and was half of it in CuCl (whose measured phonon we took from memory), and holes, edges of d or f bands and compounds of Pb, Bi or Po weren't tested."}, "notes": ["Spin–orbit coupling is left out. Where an edge is made of the levels of As, other than s levels, it can change that carrier's mass severalfold, and the other values change with the mass.", "Masses are in electron masses, at the polar phonons' energy from each band edge, and α is the Fröhlich coupling. The model leaves out short-range forces, which can trap a carrier whatever its α.", "Here k is in the reciprocal vectors of the cell that is given."], "caution": "Some of these results are doubtful; see the notes after them.", "values": {"electron_frohlich_coupling": 1.17, "electron_polaron_binding_meV": 21, "electron_polaron_mass_m_e": 0.32, "hole_frohlich_coupling": 3.66, "hole_polaron_binding_meV": 67, "hole_polaron_mass_m_e": 6.1, "mean_longitudinal_polar_phonon_meV": 17}, "structure": {"cell": {"a": 5.74, "c": 27.667}, "sites": [["K", "6c", 0, 0, 0.208], ["K", "6c", 0, 0, 0.391], ["Cd", "3a", 0, 0, 0], ["As", "6c", 0, 0, 0.0895]], "relaxed_in": "r²SCAN+rVV10", "starting_structure": "a measured one from the Crystallography Open Database"}, "ground_state": {"method": "r²SCAN+rVV10", "program": "dft", "energy_above_hull_meV_per_atom": 0, "magnetic_order": "none"}, "notes_on_the_results": {"notes": ["ε∞ is 4.74 and ε₀ is 7.72, and 1/ε∞ − 1/ε₀, as a mean over directions, is 0.0814. The longitudinal polar modes that screen most lie between 9 and 33 meV. One mean stands for them only roughly.", "Electrons, at Γ: the conductivity mass is 0.26, and α uses ⟨√m⟩² = 0.25. Summed over the polar modes, α is 1.17, and with a mean phonon of 17 meV the length √(ħ/2mω) is 29.3 Å. The polaron is bound by 20.6 meV, and its mass is 0.32.", "Holes, at the zone-boundary point k = (0, 0.5, 1): the conductivity mass is 2.1, and α uses ⟨√m⟩² = 2.5. Summed over the polar modes, α is 3.66, and with a mean phonon of 17 meV the length √(ħ/2mω) is 9.3 Å. The polaron is bound by 67.1 meV, and its mass is 6.1. With the band's anisotropy, the coupling adds to the polaron's mass, to first order, as α = 4.65 would in a round band. By direction and band, the masses run from about 0.98 to 8.3 or more, so one mass stands for them only roughly.", "Each band within 0.12 eV of an edge is calculated out to 0.4 Å⁻¹ from it, and interpolated smoothly between the calculated directions. The conductivity mass is from the carriers' mean squared speed in those bands, by Boltzmann's weights. Their kT is set to two fifths of the phonons' energy, so that a parabolic band's current would be carried at that energy.", "For the coupling and the range of masses, a band is taken as a parabola in each direction, which understates α and the polaron's mass where it flattens further out. Where it doesn't reach the phonons' energy, the parabola is fitted where it comes nearest to that, and is rough. In the coupling, a split-off band counts by its Boltzmann factor at 300 K, or is left out if it's over 0.04 eV away and flat in some direction. A polaron's mass is the conductivity mass times the factor that Feynman's whole solution gives for the ellipsoid that best fits its band.", "With so narrow a calculated gap, ε∞ and a light band's mass can be far off, and the polarons' values with them.", "The remaining notes are on the crystal's structure and ground state.", "At its size, the gap in r²SCAN+rVV10 is typically 20 to 40% too narrow, by our tests, and can be under half the real one."]}, "run_times": {"this_property": ["r²SCAN+rVV10 finite-difference Γ-point phonons with their ground state (7 atoms, 108 k-points): 28 s on 16 vCPUs (AMD EPYC).", "r²SCAN DFPT permittivity and Born charges with their ground state (7 atoms, 108 k-points, further k-points of its own for the field's response): 26 s on 16 vCPUs (AMD EPYC).", "r²SCAN+rVV10 single point with band energies (7 atoms, 108 k-points, bands at 56 k-points): 14 s on 4 vCPUs (AMD EPYC).", "r²SCAN+rVV10 single point with band energies (7 atoms, 108 k-points, bands at 98 k-points): 6 s on 16 vCPUs (AMD EPYC).", "Together these used 17 vCPU-minutes."]}}